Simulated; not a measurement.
{"compound": "Sc(C9H15O2)3", "formula": "C27H45O6Sc", "g_per_mol": 510.6, "ligands_with_charges_guessed_from_their_bond_lengths": {"C9H15O2": "CCCCC(C(C)=O)=C(C)[O-], bound by 2 O in the start"}, "crystal": "This packing is hypothetical. The start is the measured structure of Co(C9H15O2)3 (at 293 K, Cortijo et al., 2017, doi:10.1021/acs.inorgchem.6b03094; COD 4345632), with its Co replaced by Sc. A real crystal of the compound, if there is one, may pack or join in another way, which would probably make it less volatile. As it's used here, it's in P-1 and is made of molecules, with 2 C27H45O6Sc in a primitive cell.", "method": "Plane-wave PAW DFT in VASP 6.6.1, at 520 eV, without spin–orbit coupling. rev-vdW-DF2 relaxed the crystal, with its cell and in its starting symmetry unless a mode at Γ proved clearly unstable, and the free molecule. r²SCAN-D4, r²SCAN+rVV10 and, in all but the dearest crystals, PBE0-D4 are single points on those structures. The compound is taken to stay this crystal and to evaporate whole: melting, other crystal forms, the loss of a ligand and decomposition weren't calculated, so a value doesn't show that it can be sublimed. Each molecule is in a cube that keeps it over 9 Å from its images, with a dipole correction. The crystal's k-mesh is 2×2×1 for its energies, in a primitive cell of 7.9×11.8×15.6 Å, and repeats over at least 10.5 Å for its relaxation. PBE0's exact exchange is cut off at 7 Å in both phases. No larger or smaller molecule was tried in the vapour. Its vibrations weren't calculated, so it has no vapour pressure, and the crystal's stability is untested.", "known_errors": ["In a check against measurements, rev-vdW-DF2 met our marks for enthalpies and temperatures, but missed our mark for changes between like compounds. They're mostly halides, carbonyls, cyclopentadienyls and β-diketonates, with no amide or alkoxide. Some vibrations, single points and gases' shapes were redone after its first scores.", "On 69 measured crystals the enthalpy's mean error was 13% in rev-vdW-DF2, 13% in r²SCAN-D4, 19% in r²SCAN+rVV10 and 11% in PBE0-D4, with biases of +8%, +3%, +17% and +3%. Part of that is the measurements', as two of one compound differ by 13% on average, in the 39 that have several. In rev-vdW-DF2 the change between 92 like pairs was off by 14 kJ/mol (81% of its mean size), with the right sign in 40 of the 53 changes of 10 kJ/mol or more.", "On 29, the kelvins at which a measured pressure is reached were off by 8%, 12%, 8% and 12%, in that order of methods, and the pressures by a mean 1.0, 1.6, 1.0 and 1.7 powers of ten. For the 16 metal-organics, hypothetical packings included, log10 of the calculated pressure over the measured one averaged +1.2, +1.9, +0.1 and +2.4, and 9 M(acac)3's entropies of sublimation were 12 to 20% too high, which r²SCAN+rVV10's high enthalpies offset.", "Hypothetical packings were off by 24% in 25 enthalpies and 15% in 6 temperatures, in rev-vdW-DF2. The worst temperature, ZrBr4's, was off by -44%.", "A second DFT program, our DFT code, repeated 44 early crystals' static energies on the same structures. It differed by a mean 1.5% in r²SCAN+rVV10, but was always lower in rev-vdW-DF2: by 4 to 7% for compounds with carbon, and by up to 18% for halides.", "In small crystals, 680 eV (six tested) or finer grids (five) moved the static energies by 0.6% at most. Another 3 Å on the least vacuum and the mesh's least repeat (eleven) moved them by up to 0.3%, or 2% in SbI3. A larger cell for the vibrations moved six crystals' entropies by up to 1.6%, and their lowest optical modes by up to 7%, but in 39 whose first cell had forces of over 0.04 eV/Å it moved the entropy by up to 6%, and in 17 of those a low mode by 10 to 58%. ", "For a random 30 early molecules of over 35 atoms, a longer search of the gas's shapes, from another seed, gained at most 0.6 kJ/mol (0.3% of the static energy). "], "spin": {"net_unpaired_electrons": "0", "about": "No other spin of the crystal's own molecule was calculated."}, "sublimation": [{"change": "Sc(C9H15O2)3, crystal → Sc(C9H15O2)3, gas", "static_energy_kJ_per_mol": {"rev-vdW-DF2": 195.3, "r²SCAN-D4": 175.3, "r²SCAN+rVV10": 200.8, "PBE0-D4": 165.6, "range": "35.2 kJ/mol, 19% of their mean size"}, "enthalpy_at_298_K_kJ_per_mol_guessed_as_2RT_less": {"rev-vdW-DF2": 190.4, "r²SCAN-D4": 170.4, "r²SCAN+rVV10": 195.8, "PBE0-D4": 160.7, "range": "35.1 kJ/mol, 20% of their mean size"}}], "parts_of_the_first_static_energy_kJ_per_mol": {"parting_the_rigid_molecules_in_rev-vdW-DF2": 217.4, "their_relaxing_in_the_gas_in_rev-vdW-DF2": -22.0, "the_D4_term_of_r²SCAN-D4": 113.2, "the_D4_term_of_PBE0-D4": 183.1}, "in_rev-vdW-DF2": {"mean_bonds_Å": {"relaxed_crystal": {"Sc–O": 2.089}, "gas": {"Sc–O": 2.093}}, "crystal": {"density_g_per_cm3": 1.218, "short_contacts_between_molecules_Å": {"O···H": 2.38, "H···H": 2.15, "C···H": 2.79, "Sc···C": 4.38}, "space_group": "P-1", "hall_symbol": "-P 1", "cell_Å_and_degrees": [7.907, 11.81, 15.592, 82.287, 77.994, 79.339], "fractional_sites": "Sc 0.3439 0.0097 0.2537; O 0.3417 0.0596 0.1203; O 0.0785 0.0758 0.2601; O 0.3875 0.1670 0.2836; O 0.3023 0.9815 0.3918; O 0.3415 0.8345 0.2485; O 0.6139 0.9471 0.2339; C 0.2251 0.1138 0.0760; C 0.9881 0.1395 0.2060; C 0.3403 0.2211 0.3533; C 0.2688 0.0496 0.4532; C 0.4568 0.7427 0.2523; C 0.7048 0.8456 0.2451; C 0.0524 0.1614 0.1146; C 0.2723 0.1706 0.4381; C 0.6343 0.7413 0.2573; C 0.2838 0.1256 0.9773; C 0.8024 0.1845 0.2472; C 0.3710 0.3454 0.3391; C 0.2303 0.9911 0.5457; C 0.3912 0.6308 0.2509; C 0.8971 0.8461 0.2406; C 0.5599 0.3217 0.0079; C 0.7284 0.3826 0.4870; C 0.1442 0.4396 0.1289; C 0.9334 0.2313 0.0552; C 0.2101 0.2442 0.5148; C 0.7521 0.6261 0.2708; C 0.7018 0.2311 0.9624; C 0.9279 0.3517 0.4628; C 0.0004 0.4725 0.2074; C 0.8169 0.1601 0.0247; C 0.0089 0.2789 0.5374; C 0.8737 0.5828 0.1873; H 0.3085 0.2145 0.9536; H 0.1837 0.1087 0.9434; H 0.4054 0.0651 0.9584; H 0.8002 0.2066 0.3139; H 0.7233 0.1148 0.2541; H 0.7390 0.2592 0.2091; H 0.4210 0.3667 0.2687; H 0.4670 0.3583 0.3776; H 0.2496 0.4055 0.3598; H 0.0935 0.0178 0.5785; H 0.3156 0.0112 0.5874; H 0.2520 0.8971 0.5423; H 0.3764 0.5832 0.3171; H 0.4813 0.5732 0.2055; H 0.2623 0.6508 0.2315; H 0.9557 0.8782 0.1731; H 0.9731 0.7619 0.2581; H 0.9128 0.9087 0.2835; H 0.4796 0.2801 0.0657; H 0.6155 0.3886 0.0310; H 0.4715 0.3672 0.9635; H 0.6669 0.3042 0.5084; H 0.6726 0.4305 0.4309; H 0.6893 0.4382 0.5416; H 0.0885 0.4299 0.0715; H 0.2273 0.3571 0.1449; H 0.2288 0.5067 0.1084; H 0.8507 0.3042 0.0889; H 0.0126 0.2724 0.9966; H 0.2566 0.1979 0.5740; H 0.2698 0.3237 0.5011; H 0.8336 0.6318 0.3191; H 0.6721 0.5591 0.3020; H 0.7861 0.2735 0.9063; H 0.6409 0.1720 0.9338; H 0.9640 0.3042 0.4034; H 0.9845 0.4327 0.4447; H 0.9263 0.4002 0.2320; H 0.0613 0.4851 0.2625; H 0.7335 0.1204 0.0827; H 0.9018 0.0871 0.9913; H 0.9749 0.3278 0.5962; H 0.9466 0.2004 0.5569; H 0.9493 0.6513 0.1536; H 0.7951 0.5679 0.1399"}, "gas": {"Sc(C9H15O2)3": {"search": "The learned potential OrbMol-v2 relaxed 88 shaken starts, with any groups turned, and no other isomer tried. DFT relaxed the shape that it has in the crystal's start, and the potential's lowest. The second ended lower, by 8.5 kJ/mol.", "ligand_atoms_at_bonding_distance": "Sc has 6 O", "dipole_D": 0.9, "structure_Å": "Sc -0.143 0.248 0.506; O -1.278 0.644 -1.190; O 1.373 0.664 -0.903; O -0.253 -1.783 -0.044; O 1.367 -0.565 1.691; O -0.034 2.134 1.398; O -1.779 0.152 1.800; C -1.041 0.489 -2.445; C 1.401 0.569 -2.181; C 0.631 -2.713 -0.056; C 2.151 -1.565 1.497; C -0.693 2.758 2.306; C -2.311 0.937 2.666; C 0.256 0.367 -2.999; C 1.893 -2.620 0.586; C -1.825 2.231 2.975; C -2.271 0.496 -3.326; C 2.767 0.755 -2.808; C 0.215 -3.976 -0.780; C 3.384 -1.590 2.373; C -0.165 4.133 2.652; C -3.518 0.375 3.384; C 0.218 -3.808 -4.742; C 4.585 -2.689 -3.064; C -5.472 5.680 3.921; C 0.449 0.112 -4.481; C 2.949 -3.687 0.375; C -2.540 3.072 4.013; C -0.233 -2.377 -4.451; C 3.503 -3.136 -2.082; C -4.364 4.801 4.499; C 0.834 -1.344 -4.816; C 4.027 -3.285 -0.654; C -3.657 3.958 3.438; H -3.149 0.687 -2.697; H -2.398 -0.473 -3.833; H -2.210 1.268 -4.110; H 3.514 0.833 -2.009; H 2.790 1.678 -3.412; H 3.035 -0.073 -3.479; H 0.826 -4.139 -1.681; H -0.836 -3.874 -1.080; H 0.329 -4.868 -0.145; H 4.306 -1.622 1.773; H 3.392 -2.480 3.023; H 3.392 -0.689 2.996; H 0.311 4.119 3.647; H -0.961 4.892 2.683; H 0.588 4.419 1.908; H -3.254 0.111 4.422; H -3.844 -0.534 2.866; H -4.349 1.093 3.433; H 0.435 -3.947 -5.814; H 1.140 -4.051 -4.187; H -0.549 -4.543 -4.456; H 5.008 -1.715 -2.769; H 4.191 -2.589 -4.088; H 5.415 -3.413 -3.096; H -5.071 6.376 3.168; H -5.965 6.278 4.702; H -6.245 5.068 3.428; H -0.469 0.364 -5.035; H 1.226 0.783 -4.885; H 3.446 -3.929 1.328; H 2.485 -4.628 0.040; H -2.970 2.423 4.795; H -1.817 3.715 4.542; H -0.487 -2.275 -3.381; H -1.159 -2.162 -5.015; H 2.669 -2.410 -2.089; H 3.080 -4.102 -2.417; H -3.618 5.432 5.016; H -4.784 4.132 5.273; H 1.768 -1.608 -4.288; H 1.059 -1.417 -5.896; H 4.837 -4.038 -0.641; H 4.488 -2.328 -0.347; H -4.397 3.323 2.916; H -3.236 4.620 2.660"}}}, "run_times": ["r²SCAN single point on a molecule, to choose its spin, in VASP (79 atoms): 85 s on 32 vCPUs (Intel Xeon).", "rev-vdW-DF2 relaxation of a crystal and its cell in VASP (158 atoms): 3,037 s on 16 vCPUs (AMD EPYC).", "single points on a crystal, up to r²SCAN+rVV10, in VASP (158 atoms): 733 s on 16 vCPUs (AMD EPYC).", "single points on a crystal, up to PBE0, in VASP (158 atoms): 5,070 s on 16 vCPUs (AMD EPYC).", "rev-vdW-DF2 single point on a molecule in its crystal's shape, in VASP (79 atoms): 271 s on 32 vCPUs (Intel Xeon).", "a search of a molecule's shapes, with the learned potential OrbMol-v2 (79 atoms): 521 s on 8 vCPUs (Intel Xeon).", "rev-vdW-DF2 relaxation of a molecule in VASP, 2 runs (79 atoms): 1,587 to 7,449 s each on 32 vCPUs (AMD EPYC, Intel Xeon).", "single points on a molecule, up to r²SCAN+rVV10, in VASP (79 atoms): 892 s on 32 vCPUs (AMD EPYC).", "single points on a molecule, up to PBE0, in VASP (79 atoms): 1,429 s on 32 vCPUs (AMD EPYC)."]}